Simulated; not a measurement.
{"formula": "Na7Co2O6", "space_group": "Cc", "property": "a calculation that gave no result", "of": {"calculation": "magnetocrystalline anisotropy", "settings": {"functional": "r2SCAN", "self-consistent": false}}, "method": {"name": "magnetocrystalline anisotropy, for the crystal as relaxed in r²SCAN+U (U = 2.3 eV on Co)", "program": "dft"}, "notes": ["The remaining notes are on the crystal's structure and ground state.", "In our tests on oxides, the gap in r²SCAN with a U missed measured ones by 0.5 eV on average, and was about as often too wide as too narrow.", "r²SCAN+U can choose the wrong magnetic order, or give one to a crystal that really has none.", "With a U, an order of the d orbitals can distort a crystal far more than it really does."], "structure": {"cell": {"a": 14.459, "b": 5.753, "c": 10.585, "beta": 105.13}, "sites": [["Na", "4a", 0, 0.0324, 0], ["Na", "4a", 0.0499, 0.4597, 0.3904], ["Na", "4a", 0.1027, 0.0993, 0.7853], ["Na", "4a", 0.205, 0.1276, 0.5387], ["Na", "4a", 0.2639, 0.4316, 0.943], ["Na", "4a", 0.3257, 0.1394, 0.3439], ["Na", "4a", 0.4369, 0.0944, 0.0955], ["Co", "4a", 0.143, 0.3868, 0.1564], ["Co", "4a", 0.3893, 0.3858, 0.7317], ["O", "4a", 0.09, 0.3178, 0.6037], ["O", "4a", 0.1438, 0.234, 0.9979], ["O", "4a", 0.1732, 0.264, 0.3207], ["O", "4a", 0.3649, 0.2704, 0.5702], ["O", "4a", 0.3855, 0.2264, 0.8747], ["O", "4a", 0.4376, 0.3318, 0.2693]], "relaxed_in": "r²SCAN+U (U = 2.3 eV on Co)", "starting_structure": "a measured one from the Crystallography Open Database"}, "ground_state": {"method": "r²SCAN+U", "program": "dft", "energy_above_hull_meV_per_atom": 5, "magnetic_order": "ferrimagnetic"}, "notes_on_the_results": {"notes": ["The anisotropy is not settled, since the spins' response to spin–orbit coupling comes out unstable. An unstable response may be the method's fault, or the calculated collinear order may be no minimum.", "The remaining notes are on the crystal's structure and ground state.", "The crystal's relaxation began in space group C2/c with 30 atoms in the primitive cell, and didn't keep that symmetry."]}, "run_times": {"this_calculation": ["r²SCAN single point with force-theorem magnetic anisotropy, stopped by an error, 3 runs (30 atoms, 30 k-points, spin-polarised): 1.8 to 4.5 min each on 16 vCPUs (AMD EPYC), summing to 8.3 min."]}}